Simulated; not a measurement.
{"formula": "NbRuSi", "space_group": "Pnma", "property": "plasma frequency and Fermi velocity", "method": {"name": "r²SCAN", "program": "The DFT code and BoltzTraP2 26.3.1", "known_error": "In our tests on 28 metals, its plasma frequencies missed the measured ones by 13% in the median and were mostly too high, most of all in the magnets Fe and FeSn, at 1.7 and 2.6 times the measured."}, "notes": ["BoltzTraP2 interpolated the bands from 1316 irreducible k-points. The sums over the Fermi surface are at 300 K, without spin–orbit coupling. The plasma frequency is Drude's, unscreened. All electrons are taken to have one mean free path λ, which isn't calculated. Correlations that make electrons heavier are left out."], "structure": {"cell": {"a": 6.345, "b": 3.843, "c": 7.255}, "sites": [["Nb", "4c", 0.0194, 0.25, 0.183], ["Ru", "4c", 0.1509, 0.25, 0.5635], ["Si", "4c", 0.2751, 0.25, 0.8791]], "relaxed_in": "r²SCAN", "starting_structure": "a calculated one from the Open Quantum Materials Database"}, "values": {"plasma_frequency_eV": 3.16, "rms_fermi_velocity_1e5_m_per_s": 2.83, "resistivity_times_mean_free_path_1e-16_ohm_m2": 15.3, "lowest_plasma_frequency_eV": 2.42, "highest_plasma_frequency_eV": 3.81, "resistivity_times_mean_free_path_along_best_axis_1e-16_ohm_m2": 11.7, "resistivity_times_mean_free_path_along_worst_axis_1e-16_ohm_m2": 22.9}, "ground_state": {"method": "r²SCAN", "program": "dft", "energy_above_hull_meV_per_atom": 0, "magnetic_order": "none"}, "notes_on_the_results": {"notes": ["The plasma frequency is 3.81 eV along c, 3.10 along b and 2.42 along a, with a root mean square of 3.16. On their own k-mesh, these sums have 0.70 states per eV and atom at the Fermi level.", "The resistivity times λ is 11.7 × 10⁻¹⁶ Ω m² along c, 14.9 along b and 22.9 along a, with a harmonic mean of 15.3."]}, "run_times": {"this_property": ["r²SCAN single point with band energies, 8 runs (12 atoms, 240 k-points): from 9 s (bands at 84 k-points) to 21 s (bands at 658 k-points) on 16 vCPUs (AMD EPYC), summing to 2.0 min.", "BoltzTraP2, band interpolation and Boltzmann transport, 4 runs (12 atoms): from 3 s (7 bands, 84 irreducible k-points) to 9 s (8 bands, 1,316 irreducible k-points) on 4 vCPUs (AMD EPYC), summing to 20 s.", "Together these used 34 vCPU-minutes."]}}